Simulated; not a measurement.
{"formula": "CoPt2O6", "space_group": "P-31m", "property": "magnetic ordering temperature, exchange couplings and magnons", "method": {"name": "r²SCAN linear response, with a classical Monte Carlo", "program": "The DFT code and UppASD 6.0.2"}, "notes": ["The spins are turned slightly, with all the electrons free to relax, and the energy is mapped on E = −Σ J e·e over pairs of unit vectors, so a positive J favours parallel spins.", "The response leaves out the U with which the crystal was relaxed.", "The Curie–Weiss temperature is much rougher than an ordering temperature, and can have the wrong sign where couplings compete.", "A coupling's neighbours are the number of such pairs that an atom of its first site has, on average.", "The values leave out spin–orbit coupling.", "The remaining notes are on the crystal's structure and ground state.", "r²SCAN+U can choose the wrong magnetic order, or give one to a crystal that really has none."], "caution": "Some of these results are doubtful; see the notes after them.", "values": {"curie_temperature_K": 226, "mean_field_temperature_K": 288, "curie_weiss_temperature_K": 288, "model_keeps_the_order": true, "magnon_bandwidth_meV": 43, "spin_wave_stiffness_meV_Å2": 152, "exchange_stiffness_pJ_per_m": 3.2, "mean_spins_with_what_they_induce_μB": {"Co": 5.0}, "chief_couplings": [{"pair": "Co–Co", "distance_Å": 4.18, "neighbours": 2, "J_meV": 1.1}, {"pair": "Co–Co", "distance_Å": 5.16, "neighbours": 6, "J_meV": 9.3}, {"pair": "Co–Co", "distance_Å": 6.64, "neighbours": 6, "J_meV": 1.3}, {"pair": "Co–Co", "distance_Å": 6.64, "neighbours": 6, "J_meV": -0.3}, {"pair": "Co–Co", "distance_Å": 8.94, "neighbours": 6, "J_meV": 0.9}]}, "structure": {"cell": {"a": 5.16, "c": 4.184}, "sites": [["Co", "1a", 0, 0, 0], ["Pt", "2d", "1/3", "2/3", 0.5], ["O", "6k", 0.3447, 0, 0.2519]], "relaxed_in": "r²SCAN+U (U = 2.3 eV on Co)", "starting_structure": "a calculated one from the Alexandria database"}, "ground_state": {"method": "r²SCAN+U", "program": "dft", "energy_above_hull_meV_per_atom": 99, "magnetic_order": "ferromagnetic"}, "notes_on_the_results": {"notes": ["An oxide or a halide without a gap is often a false metal, whose couplings can be far from the real crystal's.", "In this calculation it is a metal. The moments on Pt (0.28 μB) and O (0.26 μB) count as induced, and not as spins. Induced moments are by Hirshfeld's partitioning.", "All of one atom's couplings add up to: Co +74.5 meV. The model fades them out between 12 and 24 Å, and each sum is of the faded ones, though the chief couplings are given whole.", "In the model this order is stable against every small turn, so no spiral, canting or other order lies lower.", "The magnons are from linear spin-wave theory without anisotropy. Their stiffness is the geometric mean of three principal values that run from 52 to 260 meV Å². The higher magnons would be broadened by the electrons' spin flips.", "The response is on a k-mesh of 1,200 points, with a smearing of 0.1 eV.", "A metal's distant couplings converge slowly. In our test on 142 metals of up to 16 atoms, by the force theorem, a k-mesh 1.5 times as fine, with the couplings faded out by 36 Å, changed the mean-field temperature by a median 1%. It changed those stiffnesses and magnon speeds that we would give as values by a median 3%, and one in ten by over 14%, and it reversed the order's stability against small turns in 9 of the metals.", "The remaining notes are on the crystal's structure and ground state.", "The crystal comes out as a metal with its U, which suits insulators: a U favours moments, and an order of charges or orbitals that would open a gap can be missed.", "Spin–orbit coupling takes the ground state's density of states at the Fermi level from 0.19 to 0.28 per eV per atom."]}, "run_times": {"this_property": ["r²SCAN single point (9 atoms, 162 k-points, spin-polarised, light settings): 15 s on 4 vCPUs (AMD EPYC).", "r²SCAN single point with exchange couplings (9 atoms, 1,200 k-points, spin-polarised): 12 min on 4 vCPUs (Intel Xeon).", "UppASD, classical Heisenberg Monte Carlo temperature scan with the model's ground state and spin waves (1 spin and 299 couplings per cell, supercells of some thousands of spins): 3.4 min on 2 vCPUs (AMD EPYC).", "Together these used 54 vCPU-minutes."]}}